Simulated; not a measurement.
{"formula": "Ca2Fe2O5", "space_group": "Ima2", "property": "magnetic ordering temperature, exchange couplings and magnons", "method": {"name": "r²SCAN linear response, with a classical Monte Carlo", "program": "The DFT code and UppASD 6.0.2", "known_error": "On insulators it came within a fifth of the measured ordering temperature for 10 of 16 in our first test, but within a quarter for only 3 of 11 in a second, where it gave 0.5 to 5 times the measured one."}, "notes": ["The spins are turned slightly, with all the electrons free to relax, and the energy is mapped on E = −Σ J e·e over pairs of unit vectors, so a positive J favours parallel spins.", "The magnons are from linear spin-wave theory without anisotropy.", "The response is on a k-mesh of 50 points, with 372 empty bands and a smearing of 0.05 eV.", "The response leaves out the U with which the crystal was relaxed.", "The Curie–Weiss temperature is much rougher than an ordering temperature, and can have the wrong sign where couplings compete.", "A coupling's neighbours are the number of such pairs that an atom of its first site has, on average.", "With the same couplings, quantum spins S would have mean-field and Curie–Weiss temperatures (S + 1)/S times as large as these classical ones.", "For Cr, Mn, Fe and Ni, r²SCAN's couplings are about 1.1 to 1.7 times too strong (judging by Alaei et al., arXiv:2504.15764). Classical spins order too low, which partly hides that in the temperature.", "An element's sites are numbered as they come in the structure.", "The remaining notes are on the crystal's structure and ground state.", "In our tests on oxides, the gap in r²SCAN with a U missed measured ones by 0.5 eV on average, and was about as often too wide as too narrow.", "r²SCAN+U can choose the wrong magnetic order, or give one to a crystal that really has none."], "values": {"neel_temperature_K": 712, "mean_field_temperature_K": 1040, "curie_weiss_temperature_K": -1020, "model_keeps_the_order": true, "magnon_bandwidth_meV": 126, "fastest_magnon_speed_km_per_s": 40, "slowest_magnon_speed_km_per_s": 33, "mean_spins_with_what_they_induce_μB": {"Fe1": 4.64, "Fe2": 4.72}, "chief_couplings": [{"pair": "Fe2–Fe2", "distance_Å": 3.4, "neighbours": 2, "spins": "opposed", "J_meV": -73.0}, {"pair": "Fe1–Fe2", "distance_Å": 3.7, "neighbours": 2, "spins": "opposed", "J_meV": -50.9}, {"pair": "Fe1–Fe2", "distance_Å": 5.31, "neighbours": 2, "spins": "parallel", "J_meV": -1.2}, {"pair": "Fe1–Fe1", "distance_Å": 3.91, "neighbours": 4, "spins": "opposed", "J_meV": -44.4}]}, "measured": ["Measured on Ca2Fe2O5 (Pnma): Curie-Weiss temperature -615 K.", "Measured on Ca2Fe2O5 (brownmillerite, Pnma): Néel temperature 725 K (powder)."], "structure": {"cell": {"a": 14.662, "b": 5.623, "c": 5.425}, "sites": [["Ca", "8c", 0.107, 0.0264, 0], ["Fe", "4a", 0, 0, 0.4863], ["Fe", "4b", 0.25, 0.5679, 0.0356], ["O", "4b", 0.25, 0.6236, 0.3852], ["O", "8c", 0.0158, 0.7455, 0.2377], ["O", "8c", 0.1405, 0.0738, 0.4543]], "relaxed_in": "r²SCAN+U (U = 2.5 eV on Fe)", "starting_structure": "a calculated one from the Materials Project"}, "ground_state": {"method": "r²SCAN+U", "program": "dft", "energy_above_hull_meV_per_atom": 0, "magnetic_order": "antiferromagnetic"}, "notes_on_the_results": {"notes": ["In this calculation it is an insulator. The moment on O3 (0.13 μB) counts as induced, and not as a spin.", "All of one atom's couplings add up to: Fe1 +285, Fe2 +251 meV. In such a sum each counts as positive where it favours this order. The model fades them out between 7 and 14 Å, and each sum is of the faded ones, though the chief couplings are given whole. In the model, parallel spins lie 266 meV per spin above this order, with the structure held.", "In the model this order is stable against every small turn, so no spiral, canting or other order lies lower."]}, "run_times": {"this_property": ["r²SCAN single point (36 atoms, 32 k-points, spin-polarised, light settings): 19 s on 16 vCPUs (AMD EPYC).", "r²SCAN single point with exchange couplings (36 atoms, 50 k-points, spin-polarised): 24 min on 16 vCPUs (AMD EPYC).", "UppASD, classical Heisenberg Monte Carlo temperature scan with the model's ground state and spin waves (8 spins and 836 couplings per cell, supercells of some thousands of spins): 23 s on 16 vCPUs (AMD EPYC).", "Together these used 6.7 vCPU-hours."]}}